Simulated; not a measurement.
{"material": "amorphous SiO₂/largely crystalline HfO₂ with an oxide layer of 50% In and 50% Sn", "family": "dipole layers between amorphous silica and largely crystalline hafnia", "design": {"dopant": "Sn", "codopant": "In", "share": 50}, "added_cations_1e14_per_cm2": {"In": 3.63, "Sn": 3.63}, "method": "Learned potentials made this structure. NEP89 quenched the two films, and PET-MAD relaxed them, and then, with every mass set to 25 u, melted the middle of the stack at 5000 K, held it at 3200 K for 4.5 ps, cooled it to 1400 K in 9 ps and then to 100 K, and relaxed it. r²SCAN at 500 eV (PAW, Γ point, dipole correction) then relaxed it for up to 12 steps, towards 0.12 eV/Å. Atoms tagged 0 stayed where the potentials put them, and those tagged 2 moved as one body. The undoped stacks' and crystalline oxides' values were calculated beforehand in the DFT code, with the same PAW files. A threshold shift is the vacuum step of a blank, which is the same stack with a layer of HfO₂, less this stack's.", "check_against_measurements": "This method missed its check: for six elements, differences between mean shifts were 0.32 V off, where 0.25 was allowed and predicting no change gives 0.44. That supports a large change's direction, and not its size. The other quantities are unchecked. No measured shift was compared for In. No measured shift was compared for Sn.", "limits": "There is no silicon channel, gate metal or fixed charge, and the layer was put at the interface by hand. The potentials have no explicit long-range electrostatics. PET-MAD's energies favour large dipoles more than r²SCAN's do, so it probably exaggerates differences between layers. The slab's free faces can set its gap. The melt's height is fixed by an assumed volume for each oxide, which the added thickness mostly repeats.", "note": "This is one small glass. Its step scatters from glass to glass by 0.6 to 1.2 V, depending on the layer, so only the mean of many is a prediction. A state's shares are as the DFT code divides it among the atoms, and another division would give other shares.", "zero_of_the_shifts": "The blank only adds HfO₂ to HfO₂, which should shift nothing, yet its vacuum step lies 0.26 ± 0.05 V from that of the stack with no layer, for an unknown cause. So the zero of these shifts is unsure by about that much, and those from the blank were mostly more negative than the measured ones. This layer's mean shift is negative from the blank and positive from the stack with no layer, so the calculation doesn't show which way it moves a threshold.", "threshold_shift_of_all_cells_V": {"mean": -0.106, "standard_error": 0.069, "cells": 125, "mean_from_the_stack_with_no_layer": 0.149}, "r2SCAN": {"vacuum_step_hafnia_less_silica_eV": -1.733, "slab_gap_eV": 2.694, "highest_filled_state_shares": {"O": 0.96, "Si": 0.0, "Hf": 0.03, "In": 0.01, "Sn": 0.0}, "lowest_empty_state_shares": {"O": 0.57, "Si": 0.04, "Hf": 0.04, "In": 0.21, "Sn": 0.14}, "threshold_shift_V": 0.318, "largest_force_left_eV_per_angstrom": 0.422, "dopants": {"In": {"effective_coordination_number": 4.65, "oxygen_bond_angstrom": 2.151, "share_of_its_oxygens_on_Si": 0.47, "share_of_its_oxygens_on_Hf": 0.53}, "Sn": {"effective_coordination_number": 4.96, "oxygen_bond_angstrom": 2.02, "share_of_its_oxygens_on_Si": 0.55, "share_of_its_oxygens_on_Hf": 0.35}}, "Si_O_Si_bridges": 38, "oxygens_on_one_Si": 21, "O_O_bonds": 0}, "structure_from_the_learned_potentials": {"cell_angstrom": [10.5, 10.5, 29.0], "elements": "O O O O O Si Si O Si Si Si O Si Si O O O Si O Si Si O O Si Si Si O O O O O Si O O O O O O O O Si O O O Si O O O O O O O O Si O O O Si Si O Si Si Si O Si O Si O O O O O Hf O O O Hf O Hf O O O O O O O Hf O O O Hf Hf O O O O Hf O O O O O O Hf Hf O Hf O Hf O O Hf O O Hf Hf O O Hf O Hf O Hf O Hf O Hf O O Hf O Hf O O Hf O O O O O O O Hf Hf O O In Sn Sn O O O Sn O O O O O O O O O In Sn In In", "tags": "1010110000001111001011010011000100110011101000010101110010110100101101102112222212121122122122212121111111122221112221122112111222121212212112111111111111111111111111", "positions_angstrom": [[9.399, 7.434, 10.05], [6.463, 9.793, 5.184], [5.601, 6.468, 14.243], [7.145, 3.904, 5.565], [3.96, 5.428, 12.457], [9.282, 0.855, 8.914], [5.062, 9.721, 6.022], [4.737, 3.018, 6.108], [2.286, 0.317, 6.102], [1.471, 7.931, 7.371], [6.609, 5.971, 8.457], [3.157, 4.156, 7.838], [2.938, 6.125, 11.428], [8.567, 6.158, 10.635], [1.183, 8.174, 8.967], [9.782, 9.119, 17.113], [5.326, 6.929, 8.083], [5.747, 4.28, 6.3], [8.57, 6.347, 12.257], [3.699, 2.698, 7.298], [0.005, 8.61, 9.99], [3.361, 0.811, 17.702], [3.79, 0.089, 5.466], [1.394, 8.174, 12.772], [8.681, 3.822, 6.133], [6.807, 9.943, 8.451], [9.833, 10.03, 9.659], [0.746, 7.432, 18.324], [4.597, 8.189, 5.912], [6.177, 4.528, 7.85], [0.676, 4.201, 8.477], [3.798, 1.81, 9.996], [8.748, 3.639, 7.753], [8.982, 10.395, 5.245], [2.411, 5.152, 10.271], [7.033, 6.063, 10.028], [1.889, 9.407, 6.813], [8.011, 6.479, 7.736], [9.72, 2.219, 9.674], [7.652, 0.792, 8.834], [2.149, 4.049, 9.128], [4.516, 2.015, 8.517], [0.288, 8.22, 13.98], [9.978, 0.842, 7.461], [9.97, 1.032, 5.845], [5.452, 10.163, 7.561], [8.366, 7.775, 5.422], [2.354, 2.578, 9.799], [2.732, 6.909, 7.118], [0.678, 8.831, 11.47], [0.962, 0.732, 5.238], [7.295, 2.452, 15.896], [3.499, 0.206, 10.256], [2.134, 1.043, 16.658], [9.45, 2.54, 5.486], [2.49, 1.681, 6.975], [1.713, 6.64, 12.389], [7.912, 9.303, 5.763], [6.767, 9.603, 11.428], [6.583, 9.128, 9.844], [9.066, 6.73, 6.477], [4.682, 5.199, 13.886], [4.341, 6.862, 6.773], [4.889, 5.607, 5.868], [7.346, 3.768, 16.938], [9.337, 5.275, 5.795], [9.72, 3.718, 9.042], [9.017, 3.556, 17.359], [0.046, 7.358, 6.807], [3.54, 7.414, 10.645], [9.271, 4.77, 10.186], [7.828, 9.237, 7.397], [9.552, 9.346, 22.276], [8.207, 9.298, 12.086], [9.334, 9.572, 20.08], [0.165, 0.596, 21.997], [6.884, 7.596, 23.367], [5.732, 2.346, 23.806], [4.293, 2.344, 22.287], [2.924, 9.337, 23.749], [3.852, 9.211, 20.18], [0.48, 5.846, 23.812], [8.605, 0.082, 14.913], [5.733, 5.849, 23.806], [8.22, 7.875, 15.153], [5.619, 3.443, 17.226], [6.884, 4.096, 23.372], [2.923, 5.841, 23.76], [6.306, 9.373, 19.586], [0.166, 4.094, 22.0], [9.549, 2.346, 22.279], [7.946, 9.672, 16.503], [2.887, 0.594, 21.801], [5.412, 4.094, 21.99], [2.924, 2.336, 23.765], [2.13, 10.23, 15.701], [9.551, 5.846, 22.275], [0.472, 3.971, 18.7], [0.48, 2.343, 23.816], [8.282, 0.488, 18.062], [9.304, 2.113, 20.11], [5.157, 5.856, 20.061], [1.36, 5.376, 16.438], [7.339, 0.496, 19.843], [9.057, 4.057, 19.398], [1.448, 1.846, 19.787], [8.62, 2.026, 14.555], [5.414, 7.592, 21.981], [4.295, 5.842, 22.286], [2.89, 7.582, 21.801], [8.171, 2.35, 23.744], [2.142, 3.948, 19.803], [6.377, 2.178, 19.728], [1.911, 5.848, 20.222], [1.632, 7.591, 23.386], [1.631, 4.091, 23.392], [8.14, 4.096, 21.787], [9.347, 5.908, 20.086], [6.616, 6.838, 15.933], [8.14, 0.6, 21.787], [6.881, 0.597, 23.37], [5.224, 6.398, 17.293], [3.061, 0.589, 19.681], [8.171, 9.347, 23.737], [2.105, 7.779, 19.792], [3.44, 7.482, 18.395], [10.399, 0.629, 19.066], [2.888, 4.084, 21.808], [0.481, 9.344, 23.813], [4.297, 9.342, 22.278], [3.789, 4.874, 15.235], [1.633, 0.592, 23.388], [7.432, 5.08, 15.985], [0.168, 7.597, 21.992], [5.337, 3.877, 19.209], [5.732, 9.346, 23.8], [8.172, 5.85, 23.739], [7.409, 7.7, 17.858], [8.142, 7.594, 21.785], [7.235, 4.46, 18.584], [3.906, 2.554, 20.136], [5.41, 0.596, 21.985], [0.546, 3.604, 16.598], [5.426, 7.589, 19.039], [2.775, 9.048, 13.054], [5.92, 9.042, 15.988], [1.017, 8.338, 16.361], [3.228, 5.984, 16.882], [5.752, 2.027, 12.693], [5.587, 8.825, 12.267], [5.36, 3.701, 13.808], [2.41, 2.51, 15.99], [3.895, 9.175, 11.351], [4.756, 1.06, 14.308], [6.321, 0.621, 11.422], [7.654, 2.43, 12.95], [4.492, 2.534, 11.256], [2.893, 7.687, 15.716], [1.44, 9.83, 19.396], [0.628, 1.33, 17.252], [3.414, 4.41, 18.311], [10.216, 3.096, 14.898], [9.25, 7.724, 18.938], [8.864, 7.967, 13.342], [4.518, 2.773, 15.605], [4.076, 9.475, 15.096]]}, "structure_after_r2SCAN": {"cell_angstrom": [10.5, 10.5, 29.0], "elements": "O O O O O Si Si O Si Si Si O Si Si O O O Si O Si Si O O Si Si Si O O O O O Si O O O O O O O O Si O O O Si O O O O O O O O Si O O O Si Si O Si Si Si O Si O Si O O O O O Hf O O O Hf O Hf O O O O O O O Hf O O O Hf Hf O O O O Hf O O O O O O Hf Hf O Hf O Hf O O Hf O O Hf Hf O O Hf O Hf O Hf O Hf O Hf O O Hf O Hf O O Hf O O O O O O O Hf Hf O O In Sn Sn O O O Sn O O O O O O O O O In Sn In In", "tags": "1010110000001111001011010011000100110011101000010101110010110100101101102112222212121122122122212121111111122221112221122112111222121212212112111111111111111111111111", "positions_angstrom": [[9.355, 7.484, 9.895], [6.463, 9.793, 5.184], [5.627, 6.303, 13.972], [7.145, 3.904, 5.565], [4.062, 5.305, 12.144], [9.297, 0.872, 8.928], [5.062, 9.721, 6.022], [4.737, 3.018, 6.108], [2.286, 0.317, 6.102], [1.471, 7.931, 7.371], [6.609, 5.971, 8.457], [3.157, 4.156, 7.838], [2.995, 6.141, 11.279], [8.586, 6.231, 10.609], [1.196, 8.188, 8.958], [9.85, 9.207, 16.915], [5.326, 6.929, 8.083], [5.747, 4.28, 6.3], [8.654, 6.579, 12.201], [3.699, 2.698, 7.298], [0.001, 8.616, 9.95], [3.328, 0.666, 17.278], [3.79, 0.089, 5.466], [1.486, 8.132, 12.693], [8.681, 3.822, 6.133], [6.807, 9.943, 8.451], [9.902, 10.081, 9.68], [0.577, 7.151, 17.938], [4.597, 8.189, 5.912], [6.177, 4.528, 7.85], [0.676, 4.201, 8.477], [3.685, 1.732, 9.916], [8.748, 3.639, 7.753], [8.982, 10.395, 5.245], [2.348, 5.185, 10.184], [7.043, 6.062, 10.026], [1.889, 9.407, 6.813], [8.011, 6.479, 7.736], [9.702, 2.251, 9.68], [7.655, 0.763, 8.906], [2.136, 4.044, 9.099], [4.516, 2.015, 8.517], [0.4, 8.193, 13.923], [9.978, 0.842, 7.461], [9.97, 1.032, 5.845], [5.452, 10.163, 7.561], [8.366, 7.775, 5.422], [2.287, 2.564, 9.747], [2.732, 6.909, 7.118], [0.591, 8.738, 11.48], [0.962, 0.732, 5.238], [7.369, 2.144, 15.42], [3.306, 0.149, 10.128], [2.09, 0.88, 16.237], [9.45, 2.54, 5.486], [2.49, 1.681, 6.975], [1.854, 6.61, 12.358], [7.912, 9.303, 5.763], [6.68, 9.309, 11.334], [6.594, 8.984, 9.73], [9.066, 6.73, 6.477], [4.754, 5.031, 13.563], [4.341, 6.862, 6.773], [4.889, 5.607, 5.868], [7.339, 3.463, 16.493], [9.337, 5.275, 5.795], [9.714, 3.753, 9.048], [8.982, 3.275, 16.934], [0.046, 7.358, 6.807], [3.507, 7.451, 10.49], [9.288, 4.821, 10.191], [7.828, 9.237, 7.397], [9.505, 9.066, 21.832], [8.162, 9.412, 11.919], [9.273, 9.309, 19.674], [0.117, 0.317, 21.553], [6.836, 7.316, 22.924], [5.685, 2.066, 23.363], [4.245, 2.065, 21.843], [2.877, 9.058, 23.305], [3.815, 8.902, 19.711], [0.432, 5.567, 23.369], [8.645, -0.359, 14.489], [5.685, 5.57, 23.363], [8.343, 7.622, 15.026], [5.655, 3.105, 16.825], [6.837, 3.817, 22.929], [2.875, 5.561, 23.317], [6.248, 9.178, 19.147], [0.118, 3.815, 21.556], [9.502, 2.067, 21.835], [7.901, 9.41, 16.257], [2.84, 0.315, 21.358], [5.365, 3.815, 21.547], [2.876, 2.057, 23.322], [2.102, 10.047, 15.34], [9.503, 5.567, 21.832], [0.43, 3.707, 18.256], [0.433, 2.064, 23.372], [8.154, 0.345, 17.665], [9.252, 1.811, 19.658], [5.07, 5.61, 19.652], [1.322, 5.129, 16.013], [7.264, 0.306, 19.455], [9.019, 3.748, 18.966], [1.389, 1.55, 19.33], [8.635, 1.636, 14.074], [5.366, 7.313, 21.537], [4.248, 5.563, 21.842], [2.842, 7.303, 21.357], [8.124, 2.07, 23.301], [2.1, 3.657, 19.34], [6.355, 2.009, 19.399], [1.825, 5.545, 19.791], [1.585, 7.312, 22.942], [1.583, 3.812, 22.948], [8.093, 3.816, 21.344], [9.295, 5.591, 19.689], [6.667, 6.584, 15.618], [8.092, 0.321, 21.344], [6.834, 0.317, 22.926], [5.198, 6.235, 16.941], [2.983, 0.335, 19.238], [8.124, 9.067, 23.293], [1.97, 7.472, 19.389], [3.308, 7.183, 18.012], [10.313, 0.293, 18.538], [2.84, 3.804, 21.364], [0.434, 9.064, 23.37], [4.25, 9.063, 21.835], [3.782, 4.684, 14.856], [1.585, 0.313, 22.944], [7.392, 4.797, 15.579], [0.121, 7.317, 21.548], [5.316, 3.658, 18.796], [5.685, 9.066, 23.356], [8.125, 5.57, 23.296], [7.422, 7.544, 17.484], [8.095, 7.314, 21.341], [7.213, 4.208, 18.154], [3.864, 2.274, 19.686], [5.363, 0.317, 21.541], [0.466, 3.375, 16.13], [5.279, 7.412, 18.689], [2.857, 9.044, 12.881], [5.924, 8.869, 15.656], [0.979, 8.21, 16.09], [3.177, 5.775, 16.466], [5.664, 1.818, 12.506], [5.619, 8.331, 12.082], [5.466, 3.55, 13.542], [2.338, 2.339, 15.546], [4.016, 9.188, 11.196], [4.707, 0.882, 14.08], [5.749, 0.165, 11.365], [7.602, 1.964, 12.477], [4.405, 2.434, 11.167], [2.856, 7.518, 15.402], [1.41, 9.549, 18.887], [0.59, 1.186, 16.813], [3.402, 4.137, 17.861], [10.153, 2.784, 14.432], [9.134, 7.431, 18.682], [8.965, 8.252, 13.274], [4.408, 2.616, 15.282], [4.06, 9.269, 14.813]]}, "run_times": ["melt and quench of 2 cells with the learned potential PET-MAD, 64 runs (166 atoms): 2,500 to 6,075 s each on 4 vCPUs (AMD EPYC, Intel Xeon).", "r²SCAN relaxation, 127 runs (166 atoms): 131 to 1,155 s each on 16 vCPUs (AMD EPYC, Intel Xeon).", "HSE06 single point, 4 runs (166 atoms): 437 to 1,219 s each on 16 vCPUs (AMD EPYC, Intel Xeon)."]}